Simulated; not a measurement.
{"formula": "Ba2GeTe2Se2", "space_group": "P2_1/m", "property": "electric field gradients and quadrupole couplings", "method": {"name": "r²SCAN+rVV10", "program": "dft", "known_error": "In our tests on 74 crystals, 83 quadrupole couplings of various elements lay typically 10% from the measured ones, and within 25% four times in five, though small ones can be far off."}, "notes": ["The gradients are for atoms at rest. Vzz is the tensor's principal value of largest size. A coupling is the size of eQVzz/h, for the isotope's tabulated quadrupole moment Q (Stone, IAEA, INDC(NDS)-0833, 2021). A site's number counts its element's sites in the structure's order.", "Spin–orbit coupling is left out, which can move the gradients at and beside Te. In our tests it moved some heavy elements' by next to nothing, and Bi's in Bi₂Se₃ by over half.", "The remaining notes are on the crystal's structure and ground state.", "Without spin–orbit coupling, a narrow gap in r²SCAN+rVV10 of a compound of Sb, Te, Hg or Tl can be too wide as well as too narrow.", "With spin–orbit coupling a gap in r²SCAN+rVV10 is usually too narrow, so it needn't be nearer the real one than the gap without."], "structure": {"cell": {"a": 7.429, "b": 7.211, "c": 9.296, "beta": 108.36}, "sites": [["Ba", "2e", 0.219, 0.25, 0.0546], ["Ba", "2e", 0.2292, 0.25, 0.5568], ["Ge", "2e", 0.7856, 0.25, 0.1989], ["Te", "2e", 0.6062, 0.25, 0.3955], ["Te", "2e", 0.6144, 0.25, 0.9112], ["Se", "4f", 0.0039, 0.0041, 0.7458]], "relaxed_in": "r²SCAN+rVV10", "starting_structure": "a calculated one from the Materials Project"}, "values": {"sites": {"Ba1": {"Vzz_1e21_V_per_m2": -5.05, "asymmetry": 0.51, "Vzz_axis": "at 38° to its shortest bond (to Se)", "isotope": "137Ba", "quadrupole_coupling_size_MHz": 28.8, "highest_NQR_line_MHz": 15.0}, "Ba2": {"Vzz_1e21_V_per_m2": 5.96, "asymmetry": 0.22, "Vzz_axis": "at 66° to its shortest bond (to Se)", "isotope": "137Ba", "quadrupole_coupling_size_MHz": 34.0, "highest_NQR_line_MHz": 17.1}, "Ge": {"Vzz_1e21_V_per_m2": 1.52, "asymmetry": 0.27, "isotope": "73Ge", "quadrupole_coupling_size_MHz": 7.19, "highest_NQR_line_MHz": 1.19}, "Te1": {"Vzz_1e21_V_per_m2": 53.7, "asymmetry": 0.01}, "Te2": {"Vzz_1e21_V_per_m2": 55.2, "asymmetry": 0.1}, "Se": {"Vzz_1e21_V_per_m2": 31.8, "asymmetry": 0.04}}}, "ground_state": {"method": "r²SCAN+rVV10", "program": "dft", "energy_above_hull_meV_per_atom": 0, "magnetic_order": "none"}, "run_times": {"this_property": ["r²SCAN+rVV10 single point with electric field gradients (14 atoms, 90 k-points): 13 s on 16 vCPUs (AMD EPYC)."]}}